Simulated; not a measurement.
{"formula": "Cs2MnP2O7", "space_group": "Pnma", "property": "lattice thermal conductivity", "of": {"temperature_K": 300}, "method": {"name": "the phonons' Boltzmann equation with three-phonon, four-phonon and isotope scattering but none by spins, and wave-like tunnelling between branches, on forces from r²SCAN+U", "program": "The DFT code, phono3py 4.13 and FourPhonon 1.3, with our own scripts for the force constants", "known_error": "In our tests near 300 K, some in PBEsol, crystals that were too anharmonic for this method or had imaginary modes came out at 0.3 to 4 times the measured value."}, "notes": ["The crystal is taken as perfectly ordered, and any mixing of its elements on one kind of site, as in a solid solution, would usually lower the conductivity, and greatly if their masses differ widely.", "An element's sites are numbered in the order in which the structure lists them.", "Wavevectors q are in the reciprocal axes of the conventional cell.", "The remaining notes are on the crystal's structure and ground state.", "In our tests on oxides of divalent Mn or Ni, the gap in r²SCAN with a U was mostly too narrow, by up to 1.8 eV.", "r²SCAN+U can choose the wrong magnetic order, or give one to a crystal that really has none."], "caution": "Some of these results are doubtful; see the notes after them.", "values": {"conductivity_W_per_m_K": null}, "structure": {"cell": {"a": 16.363, "b": 5.412, "c": 9.879}, "sites": [["Cs", "4c", 0.0801, 0.25, 0.1531], ["Cs", "4c", 0.3867, 0.25, 0.0275], ["Mn", "4c", 0.3134, 0.25, 0.3896], ["P", "4c", 0.0847, 0.25, 0.7727], ["P", "4c", 0.2593, 0.25, 0.7267], ["O", "4c", 0.0141, 0.25, 0.6754], ["O", "4c", 0.1656, 0.25, 0.6719], ["O", "4c", 0.3102, 0.25, 0.5983], ["O", "8d", 0.0922, 0.0157, 0.8571], ["O", "8d", 0.229, 0.5164, 0.3102]], "relaxed_in": "r²SCAN+U (U = 1.7 eV on Mn)", "starting_structure": "a calculated one from the Materials Cloud three-dimensional crystals database, as copied in the data set Massive Atomic Diversity"}, "ground_state": {"method": "r²SCAN+U", "program": "dft", "energy_above_hull_meV_per_atom": 0, "magnetic_order": "antiferromagnetic"}, "notes_on_the_results": {"notes": ["The conductivity isn't settled, since the calculation gives its phonons a mean width of 18.6% of their frequencies, counting none as over 100%, which is too wide for the method, whose limit is 8%. That width may be the method's error, since the crystal has stiff bonds, with phonons up to 1206 cm⁻¹, and where such bonds swing, as in a molecular ion, this method can overstate four-phonon scattering. Without four-phonon scattering, whose calculated rates are unsure once they are so high, the mean width would be 4.6%. The fitted force constants give no imaginary phonon.", "The solution itself came to 0.54 W/(m K), as a mean over directions. That and the figures below may be far off, and count as no values. In our tests, crystals that were too anharmonic mostly came out at 0.4 to 0.9 times their measured conductivities, but CuI at 4 times. The force constants were fitted to the forces in 18 randomly displaced supercells, with Born charges found by perturbation theory with PBEsol+U, on the crystal as relaxed in that, with a U of 3.9 eV on Mn.", "By direction, the solution came to 0.41 W/(m K) along a, 0.73 along b and 0.49 along c.", "The forces are those of the antiferromagnetic state that was calculated, at 0 K. Its spins then have less symmetry than the crystal, so the fit averages the force constants over their domains, and misses the harmonic forces by 0.1%. Heat that the spins carry is left out, and so is their scattering of phonons. That scattering would lower the lattice's part, above all where the spins are disordered. In our test at 300 K, MnF₂, MnO and MnTe, and NiO and Fe₂O₃ with a U, came out at 0.7 to 1.4 times their measured conductivities, but Cr₂O₃ at 3.4 times.", "The heat capacity is 1.62 MJ/(m³ K). In displacements as large as classical thermal motion's, the cubic forces are 15% of the harmonic ones. The strongest bonds set that figure, which says little of a loosely held atom. Over all the modes, most of which carry little heat, the phonons' widths are on average 18.6% of their frequencies, and would be 4.6% without four-phonon scattering. Four-phonon collisions make 40% of the scattering of those that carry the heat.", "Half of the heat is carried by phonons below 98 cm⁻¹, and nine tenths below 507, in a spectrum that reaches 1206 and whose widest gap runs from 738 to 854. Half is carried by free paths of over 1.1 nm, in modes that hold 3.2% of the heat capacity. Half is carried by phonons that are faster than 1.7 km/s, and half by those that live longer than 0.68 ps. These medians follow whichever modes still carry the heat, so more scattering can raise them.", "By frequency, in steps of 100 cm⁻¹ from zero, the shares of the heat are 52, 27, 8, 1, 1 and 7%, with 3% above 600. By branch, counted from the lowest at each wavevector, the first 6 carry 10, 13, 6, 2, 5 and 1%, and the other 138 together 63%.", "These are the 8 modes with the largest shares of the heat on this mesh of 105 wavevectors, each with its number of equivalent wavevectors, its frequency, speed and lifetime, and their joint share: branch 3 at q = (0, 0, 1/5), ×2, 23 cm⁻¹, 3.0 km/s, 8.2 ps, 4.8%; branch 5 at q = (1/3, 0, 1/5), ×4, 33 cm⁻¹, 2.7 km/s, 5.3 ps, 4.7%; branch 1 at q = (0, 0, 1/5), ×2, 12 cm⁻¹, 1.6 km/s, 24 ps, 4.1%; branch 2 at q = (1/3, 0, 0), ×2, 12 cm⁻¹, 1.9 km/s, 17 ps, 4.0%; branch 2 at q = (1/3, 0, 1/5), ×4, 17 cm⁻¹, 1.6 km/s, 7.5 ps, 2.3%; branch 1 at q = (1/3, 1/7, 0), ×4, 20 cm⁻¹, 1.8 km/s, 3.8 ps, 1.7%; branch 2 at q = (1/3, 1/7, 1/5), ×8, 27 cm⁻¹, 1.6 km/s, 2.2 ps, 1.4%; branch 2 at q = (0, 1/7, 0), ×2, 16 cm⁻¹, 1.9 km/s, 3.7 ps, 1.2%. The modes nearest Γ also stand for the longer waves that the mesh misses, so their shares, and those of the lowest frequencies, depend on the mesh. The four-phonon rates are sampled at random, so the lifetime and share of a mode that is scattered mostly that way can be far off.", "It would be 54% higher without four-phonon scattering, the same with one isotope of each element, and the same by relaxation times, which treat every collision as resisting the flow. Tunnelling between modes gives 59% of it, or 0.32 W/(m K), which is left out of the shares of the heat above. Our own correction for the longest sound waves, which phono3py's mesh samples poorly, gives 4% of the conductivity. In grains of 100 nm, whose walls scatter every phonon, it is 0.53 W/(m K), or 98% as much. That includes 0.32 W/(m K) of tunnelling, which was calculated again with the walls' scattering added to the modes' widths. Of the heat in those grains, tunnelling aside, half is carried below 102 cm⁻¹ and nine tenths below 510, and the lowest three branches carry 26%. With tunnelling, the conductivity within such a grain is 0.40 W/(m K) along a, 0.72 along b and 0.47 along c. Tunnelling isn't calculated again for the mean values without four-phonon scattering and with one isotope of each element, but is held at 0.32 W/(m K).", "By the fitted force constants, the lowest optical mode at Γ is 28 cm⁻¹, moving the atoms mostly along b, with 50% of its kinetic energy on Cs (32% on Cs2 and 18% on Cs1), 29% on O and 12% on P; and the lowest mode of the waves that double the cell, at q = (1/2, 0, 0), is 17 cm⁻¹, moving the atoms mostly along b, with 55% of its kinetic energy on Cs (28% on Cs2 and 27% on Cs1), 24% on O and 11% on P. Under 40 cm⁻¹ the fit can be off by tens of cm⁻¹, and can hide a weak instability. A mode can be low because its atoms are heavy, so these shares needn't show which atom is held most loosely.", "At 300 K its phonons are strongly damped. Heat then also shifts their frequencies, which is left out, and can change the value by a third or more. The widths and the four-phonon share may be too high, and the conductivity too low, since the crystal has stiff bonds, with phonons up to 1206 cm⁻¹, and where such bonds swing, as in a molecular ion, this method can overstate four-phonon scattering.", "A separate calculation of its harmonic spectrum, by frozen waves, found no imaginary mode at its own wavevectors."]}, "run_times": {"this_property": ["Drawing of randomly displaced supercells: 8 s on 4 vCPUs (AMD EPYC).", "r²SCAN+U single point, 22 runs (spin-polarised): from 75 s (288 atoms, 1 k-point) to 11 min (480 atoms, 2 k-points) on 16 vCPUs (Intel Xeon), summing to 1.7 h.", "PBEsol+U single point, 2 runs (96 atoms, spin-polarised): 55 s (8 k-points) and 68 s (24 k-points) on 16 vCPUs (Intel Xeon).", "PBEsol+U relaxation (96 atoms, 8 k-points, spin-polarised, 7 steps): 81 s on 16 vCPUs (Intel Xeon).", "PBEsol+U single point with band energies, 2 runs (96 atoms, 24 k-points, spin-polarised): 99 s (bands at 6 k-points) and 3.3 min (bands at 38 k-points) on 16 vCPUs (Intel Xeon).", "PBEsol+U DFPT permittivity and Born charges with their ground state (96 atoms, 8 k-points, further k-points of its own for the field's response, spin-polarised): 6.8 min on 16 vCPUs (Intel Xeon).", "phono3py and FourPhonon, phonon Boltzmann transport with three-phonon scattering and randomly sampled four-phonon processes, after a fit of force constants to given forces (48 atoms, 105 three-phonon q-points): 13 min on 16 vCPUs (Intel Xeon).", "Together these used 34 vCPU-hours."]}}